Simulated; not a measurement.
{"formula": "LiPd2Sn", "space_group": "Fm-3m", "property": "relaxed structure and formation energy", "method": {"name": "r²SCAN", "program": "dft", "known_error": "On alloys and other crystals with few anions or none in our tests, it missed measured formation enthalpies by 0.05 eV per atom and volumes by 1.5% on average. Its competing phases and elements may have used one too. Put on one zero, their energies agreed within 0.13 meV per atom in nine of ten, but about one magnetic run in fifty ended in another state."}, "notes": ["A learned potential took the relaxation's first steps, and DFT finished it. No distortion of lower symmetry was looked for, except any that an order of spins or orbitals brings, so the crystal may be unstable against one.", "The values with spin–orbit coupling rest on a further run, with no atom moved. All the others leave it out.", "The hull is built from a list of measured and predicted phases of these elements, in the same method. Most of those were relaxed by a learned potential and then loosely by DFT, which in a few left the potential's cell as it was.", "In our tests the cohesive energies of 22 transition metals missed by 0.4 eV per atom on average, and a compound carries its elements' errors in proportion.", "The states at the Fermi level are averaged over about 0.1 eV.", "Our list of phases has no other structure of this formula, so none was compared.", "r²SCAN puts grey tin, the reference for Sn, about 0.1 eV per atom too far below white tin, the metal (against the real difference in Mehl et al., arXiv:2010.07168). So a metal's formation energy can be about 0.1 eV too high for each Sn atom, as our fit to measured intermetallics also finds, with a wide scatter. That changes its energy above the hull only where elemental Sn is a competing phase."], "values": {"formation_energy_eV_per_atom": -0.642, "energy_above_hull_meV_per_atom": 0, "cohesive_energy_eV_per_atom": 3.9, "band_gap_eV": 0.0, "states_at_fermi_level_per_eV_per_atom": 0.37, "unenhanced_sommerfeld_coefficient_mJ_per_K2_per_mol_of_atoms": 0.88, "density_g_per_cm3": 9.02, "volume_Å3_per_atom": 15.58, "magnetic_order": "none", "formation_energy_with_spin_orbit_eV_per_atom": -0.637, "band_gap_with_spin_orbit_eV": 0.0, "states_at_fermi_level_with_spin_orbit_per_eV_per_atom": 0.38, "dimensions_of_bonding": 3, "is_polar": false, "nearest_neighbours_Å": {"Li–Pd": 2.73, "Pd–Sn": 2.73}, "neighbours": {"Li": "8 Pd at 2.73 Å and 6 Sn at 3.15 Å", "Pd": "4 Sn at 2.73 Å, 4 Li at 2.73 Å and 6 Pd at 3.15 Å", "Sn": "8 Pd at 2.73 Å and 6 Li at 3.15 Å"}, "lowest_mixture_of_other_formulas": [{"formula": "LiPd6Sn2", "space_group": "P4_2/mnm", "share_of_atoms": 0.375, "formation_energy_eV_per_atom": -0.553, "structure_is_by_analogy": true}, {"formula": "Li3Pd3Sn2", "space_group": "R3m", "share_of_atoms": 0.333, "formation_energy_eV_per_atom": -0.623, "structure_is_from": "Alexandria"}, {"formula": "Li2Pd3Sn2", "space_group": "R3m", "share_of_atoms": 0.292, "formation_energy_eV_per_atom": -0.605, "structure_is_from": "OQMD"}], "energy_above_that_mixture_meV_per_atom": -51}, "measured": ["Measured at an unlisted temperature: a = 6.264 Å (Kistrup and Schuster, Zeitschrift für anorganische und allgemeine Chemie 410, 113, 1974; COD 1538716). The relaxed volume is 1.4% larger.", "Measured: volume 15.36 Å³/atom (diffraction)."], "structure": {"cell": {"a": 6.293}, "sites": [["Li", "4a", 0, 0, 0], ["Pd", "8c", 0.25, 0.25, 0.25], ["Sn", "4b", 0.5, 0.5, 0.5]], "relaxed_in": "r²SCAN", "before_relaxation": {"source": "a measured one from the Crystallography Open Database", "space_group": "Fm-3m", "cell": {"a": 6.264}, "sites": [["Li", "4a", 0, 0, 0], ["Pd", "8c", 0.25, 0.25, 0.25], ["Sn", "4b", 0.5, 0.5, 0.5]]}}, "notes_on_the_results": {"notes": ["The formation energy is relative to bcc Li, fcc Pd (ferromagnetic in r²SCAN, unlike the real metal; the moments lower it by about 10 meV per atom) and grey Sn.", "The relaxed crystal is itself among the listed phases, one from the Materials Project, and the Materials Project or the COD lists a sample in its space group.", "No lower state came from starting with parallel spins."]}, "run_times": {"relaxation_and_ground_state": ["r²SCAN single point, 4 runs (4 atoms): from 3 s (5×5×5 k-mesh, spin-polarised) to 5 s (8×8×8 k-mesh, spin-polarised, light settings) on 4 vCPUs (AMD EPYC), summing to 16 s.", "r²SCAN relaxation, 2 runs (4 atoms): 6 s (9×9×9 k-mesh, 4 steps) and 8 s (15×15×15 k-mesh, 5 steps) on 4 vCPUs (AMD EPYC).", "r²SCAN single point with band energies (4 atoms, 9×9×9 k-mesh, bands at 132 k-points): 6 s on 4 vCPUs (AMD EPYC).", "r²SCAN single point with density of states (4 atoms, 13×13×13 k-mesh): 7 s on 4 vCPUs (AMD EPYC).", "r²SCAN+SOC single point with density of states (4 atoms, 13×13×13 k-mesh): 6 s on 16 vCPUs (AMD EPYC).", "Together these used 4.5 vCPU-minutes."]}}